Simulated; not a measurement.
{"formula": "BaPt5Au7", "space_group": "Imm2", "property": "Mössbauer parameters", "of": {"nucleus": "197Au"}, "method": {"name": "r²SCAN", "program": "dft", "known_error": "Those of linear gold(I) were 11 to 38% too small, and those of square-planar gold(III) up to 1.9 mm/s off, most of all where the measured one is near zero."}, "notes": ["Spin–orbit coupling is left out, which can move the gradients at and beside Pt and Au. In our tests it moved some heavy elements' by next to nothing, and Bi's in Bi₂Se₃ by over half.", "Where the asymmetry is near 1, the signs and Vzz's axis say little."], "structure": {"cell": {"a": 5.507, "b": 9.374, "c": 9.397}, "sites": [["Ba", "2a", 0, 0, 0], ["Pt", "2b", 0, 0.5, 0.2566], ["Pt", "8e", 0.2504, 0.2477, 0.7519], ["Au", "2a", 0, 0, 0.3443], ["Au", "2a", 0, 0, 0.6613], ["Au", "2b", 0, 0.5, 0.727], ["Au", "4d", 0, 0.2786, 0.5013], ["Au", "4d", 0, 0.3461, -0.0009]], "relaxed_in": "r²SCAN", "starting_structure": "a calculated one from the Alexandria database"}, "values": {"sites": {"Au1": {"isomer_shift_mm_per_s": null, "quadrupole_splitting_mm_per_s": 1.92, "Vzz_1e21_V_per_m2": 16.3, "asymmetry": 0.85, "Vzz_axis": "along c (towards a neighbouring Au)"}, "Au2": {"isomer_shift_mm_per_s": null, "quadrupole_splitting_mm_per_s": 1.92, "Vzz_1e21_V_per_m2": 17.8, "asymmetry": 0.35, "Vzz_axis": "along c (towards a neighbouring Au)"}, "Au3": {"isomer_shift_mm_per_s": null, "quadrupole_splitting_mm_per_s": -2.52, "Vzz_1e21_V_per_m2": -23.7, "asymmetry": 0.07, "Vzz_axis": "along b"}, "Au4": {"isomer_shift_mm_per_s": null, "quadrupole_splitting_mm_per_s": -2.53, "Vzz_1e21_V_per_m2": -23.6, "asymmetry": 0.25, "Vzz_axis": "along c"}, "Au5": {"isomer_shift_mm_per_s": null, "quadrupole_splitting_mm_per_s": -1.92, "Vzz_1e21_V_per_m2": -17.2, "asymmetry": 0.55, "Vzz_axis": "at 21° to its shortest bond (to Pt)"}}}, "ground_state": {"method": "r²SCAN", "program": "dft", "energy_above_hull_meV_per_atom": 30, "magnetic_order": "none"}, "notes_on_the_results": {"notes": ["The parameters are for atoms at rest. Velocities are for the γ ray of 77.3 keV. The splitting has the sign of eQVzz, for the ground level's tabulated quadrupole moment Q of +547 mb (Stone, IAEA, INDC(NDS)-0833, 2021). A site's number counts its element's sites in the structure's order.", "At Au1 the isomer shift comes out as −0.58 mm/s.", "At Au2 the isomer shift comes out as −0.39 mm/s.", "At Au3 the isomer shift comes out as +1.24 mm/s.", "At Au4 the isomer shift comes out as +1.09 mm/s.", "At Au5 the isomer shift comes out as −0.40 mm/s.", "By Löwdin's projections in the DFT code, Au2's d orbitals hold 9.73 electrons, and dxy + dx²−y² − (dxz + dyz)/2 − dz² is −0.05, with z along the axis of Vzz; Au3's d orbitals hold 9.70 electrons, and dxy + dx²−y² − (dxz + dyz)/2 − dz² is +0.06, with z along the axis of Vzz; Au4's d orbitals hold 9.70 electrons, and dxy + dx²−y² − (dxz + dyz)/2 − dz² is +0.07, with z along the axis of Vzz. These counts move charge from anions to cations, so they compare only between sites with like neighbours, and to about 0.03 electron. A positive imbalance makes Vzz more positive, but uneven p orbitals, which aren't counted, often outweigh it.", "The isomer shift is against a source in Pt, from the density at the nucleus by a straight line that is fitted to the measured shifts of 12 sites. It misses those by nearly a fifth of their range, so the shift isn't given as a value."]}, "run_times": {"this_property": ["r²SCAN single point with electric field gradients (13 atoms, 768 k-points): 2.2 min on 4 vCPUs (Intel Xeon).", "r²SCAN single point with electric field gradients on a coarser k-mesh as a check (13 atoms, 360 k-points): 23 s on 4 vCPUs (AMD EPYC).", "r²SCAN single point (13 atoms, 360 k-points): 22 s on 16 vCPUs (AMD EPYC).", "Together these used 16 vCPU-minutes."]}}